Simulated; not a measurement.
{"formula": "CaZnInBr5", "space_group": "C2/c", "property": "orbital make-up of the electronic states", "method": {"name": "r²SCAN+rVV10, with Löwdin's projections of the states", "program": "our DFT code", "known_error": "In our tests on 61 crystals, our DFT code and VASP agreed within 0.05 eV on a centre and 1 point on a share nine times in ten, but another choice of orbitals often changes a share by 10 to 60% of itself, and typically moves a centre by 0.1 eV, or by 0.3 for an early metal's d and 0.7 for a metal's p."}, "notes": ["Our DFT code projects the states on free atoms' orbitals, made orthogonal by Löwdin's method, and our own script averages over energy, so counts and shares are approximate.", "A shell's centre is the mean energy of the middle 80% of its filled states, over all its element's atoms, and its marks are the means around their 10% and 90% points. Its count includes its share of the bonds, so a formally empty shell has one too.", "In our tests against measurement (in arXiv:1505.05245 and arXiv:2007.11150), r²SCAN put the d states of Zn and Cd 1.6 to 3.2 eV too high.", "Energies are from the valence-band top, and states are counted down to −17 eV. A shell may have gaps between its marks, so its centre is a mean and needn't be a level. Weight in a distant band can pull a mark far out, and the centre too.", "The shares of the highest filled and the lowest empty state are means over any states that are degenerate with them. Those within 0.3 eV can differ, since a flatter band nearby can outweigh that state.", "The rest of the states lies in shells that aren't named, such as most elements' outer s, or in no orbital, as between the atoms. Most metals' empty p shells aren't projected on, so their neighbours' counts and shares take in part of that weight.", "The empty d shell of Ca is projected on for the shares, and not for the counts.", "The d shell of Ca is wide enough to take in part of the neighbours' states, so its weight in the filled states can be too high.", "These states are calculated without spin–orbit coupling, which would split Br 4p and In 5p.", "The remaining notes are on the crystal's structure and ground state.", "The gap of a halide in r²SCAN+rVV10 is typically 25 to 35% too narrow, by our tests."], "structure": {"cell": {"a": 9.249, "b": 12.291, "c": 10.014, "beta": 113.29}, "sites": [["Ca", "4a", 0, 0, 0], ["Zn", "4e", 0, 0.3184, 0.25], ["In", "4e", 0, 0.6508, 0.25], ["Br", "4e", 0, 0.9038, 0.25], ["Br", "8f", 0.1284, 0.2106, 0.1277], ["Br", "8f", 0.1793, 0.4277, 0.4474]], "relaxed_in": "r²SCAN+rVV10", "starting_structure": "a calculated one from the Alexandria database"}, "values": {"filled_shells": {"Zn 3d": {"electrons_per_atom": 10.0, "centre_eV": -6.27, "lower_mark_eV": -6.4, "upper_mark_eV": -5.7}, "In 5s": {"electrons_per_atom": 2.0, "centre_eV": -2.03, "lower_mark_eV": -4.1, "upper_mark_eV": -0.1}, "In 5p": {"electrons_per_atom": 0.8, "centre_eV": null, "lower_mark_eV": null, "upper_mark_eV": -1.7}, "Br 4p": {"electrons_per_atom": 5.6, "centre_eV": -2.17, "lower_mark_eV": -3.9, "upper_mark_eV": -1.2}}, "shares_within_0.3_eV_of_the_valence_band_top_percent": {"Br 4p": 50, "In 5s": 47, "Ca 3d": 2, "the rest": 2}, "shares_within_0.3_eV_of_the_conduction_band_bottom_percent": {"In 5p": 66, "Br 4p": 7, "Ca 3d": 5, "the rest": 22}, "shares_of_the_highest_filled_state_percent": {"Br 4p": 51, "In 5s": 47, "the rest": 1}, "shares_of_the_lowest_empty_state_percent": {"In 5p": 66, "Ca 3d": 5, "Br 4p": 4, "In 5s": 1, "the rest": 24}}, "ground_state": {"method": "r²SCAN+rVV10", "program": "our DFT code", "energy_above_hull_meV_per_atom": 34, "magnetic_order": "none"}, "notes_on_the_results": {"notes": ["Part of In 5p lies far down, among the s bands, which pull its lower mark down to −14.5 eV, and can pull its centre too, which comes out at −4.51 eV, so neither is given as a value."]}, "run_times": {"this_property": ["Our DFT code, r²SCAN+rVV10 single point with density of states, 2 runs (16 atoms, 48 k-points, 384-point k-mesh for the density of states): 23 to 57 s each on 16 vCPUs.", "Of these, the runs added for the analysis of the shells (methods run: r²SCAN+rVV10) used 15 vCPU-minutes.", "Of these, the runs added for the analysis of the band edges (methods run: r²SCAN+rVV10) used 6.1 vCPU-minutes.", "A calculation may also rest on runs that weren't added for it."]}}